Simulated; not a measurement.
{"formula": "CsInAl2Cl8", "space_group": "R-3", "property": "band gap", "method": {"name": "HSE06, without phonons or spin–orbit coupling, but for the values that name the coupling", "program": "dft"}, "notes": ["HSE06's band edges were sought on its k-mesh, at points where the ground state's bands lie at or near their edges, and where its own levels pointed to a narrower gap. So a place that symmetry doesn't fix is usually taken from those bands, and is only rough.", "Coordinates of k are in the reciprocal axes of the conventional cell."], "values": {"band_gap_eV": 5.07, "gap_type": "indirect, but nearly direct", "valence_top_at": "near k = (0.05, 0.14, 1.33)", "conduction_bottom_at": "zone-boundary point k = (0, 0, 1.5)", "least_direct_gap_eV": 5.09, "least_direct_gap_at": "zone-boundary point k = (0, 0, 1.5)", "band_gap_with_spin_orbit_eV": 5.03}, "structure": {"cell": {"a": 6.695, "c": 27.836}, "sites": [["Cs", "3a", 0, 0, 0], ["In", "3b", 0, 0, 0.5], ["Al", "6c", 0, 0, 0.2559], ["Cl", "6c", 0, 0, 0.333], ["Cl", "18f", 0.0047, 0.4011, 0.4367]], "relaxed_in": "r²SCAN+rVV10", "starting_structure": "a calculated one from the Alexandria database"}, "ground_state": {"method": "r²SCAN+rVV10", "program": "dft", "energy_above_hull_meV_per_atom": 10, "band_gap_eV": 4.46, "magnetic_order": "none"}, "notes_on_the_results": {"notes": ["At their nearest, the two edges' k-points lie 0.19 Å⁻¹ apart.", "The gap with spin–orbit coupling is HSE06's, less the 0.04 eV that the coupling takes from the gap in r²SCAN on this structure."], "on_the_method": {"known_error": "In our tests on ten ionic halides to which it gave 4 to 6 eV, HSE06 was 1.1 to 2.6 eV narrower than the measured band gap."}}, "run_times": {"this_property": ["HSE06 single point with band energies (12 atoms, 16 k-points, bands at 3 k-points): 18 s on 16 vCPUs (Intel Xeon).", "r²SCAN single point, 2 runs (12 atoms): 8 s (32 k-points) and 13 s (108 k-points) on 4 vCPUs (Intel Xeon).", "r²SCAN single point with band energies (12 atoms, 32 k-points, bands at 52 k-points): 4 s on 16 vCPUs (AMD EPYC).", "r²SCAN single point with band energies (12 atoms, 32 k-points, bands at 18 k-points): 15 s on 4 vCPUs (Intel Xeon).", "r²SCAN+SOC single point with band energies (12 atoms, 32 k-points, with a search for the band edges over many further k-points): 10 s on 16 vCPUs (Intel Xeon).", "Together these used 11 vCPU-minutes.", "Of these, the runs added for a study of the band edges with spin–orbit coupling (methods run: r²SCAN, r²SCAN+SOC) used 6.1 vCPU-minutes.", "A calculation may also rest on runs that weren't added for it."]}}